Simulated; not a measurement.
{"material": "amorphous Y₂O₃ on In₂AsP", "family": "amorphous insulators on silicon, germanium and other cubic channels", "design": {"channel": "In2AsP", "host": "Y", "guest": null, "share": 0.1, "nitrogen": 0}, "what": "band alignment of amorphous Y₂O₃ and In₂AsP(001), as the mean of 10 stacks", "method": "A stack is periodic, with two abrupt interfaces on In₂AsP(001), and has no native oxide, interlayer, hydrogen or fixed charge. Both of the channel's faces end in In. The insulator has just enough extra anions to take the electrons of the faces' cut bonds. The channel is an unstrained, ordered cell of eight atoms, and not a random alloy. The insulator was melted and quenched between the faces by the learned potential PET-MAD, with every mass set to 25 u, under restraints that keep the channel whole, its back bonds free of anions, the anions apart and the film unpolarised. Then r²SCAN relaxed it for up to about eight steps at one k-point, with the channel's inner planes held, and lined up the two sides by the potentials at their atoms. The insulator's edges are medians over 6 cells of the glass alone, which PET-MAD quenched and r²SCAN relaxed. They are from PBE0 with 1/ε∞ of exact exchange, in one snapshot of PET-MAD's zero-point and 300 K vibrations. The channel's edges are HSE06's at r²SCAN's lattice, with the valence edge raised as spin–orbit coupling raises r²SCAN's. The code is our DFT code, but for the channel's lattice and spin–orbit shift and the glass's ε∞, which are VASP's. The optical permittivity is from r²SCAN in VASP.", "check_against_measurements": {"summary": "This method failed its check, against internal photoemission from one group on 12 channels and photoemission from seven groups on silicon. Between channels, a change in the insulator's conduction edge over the channel's valence edge was 0.68 eV off (root mean square), where 0.5 was allowed and predicting no change gives 0.70. A change of insulator was 0.69 eV off for electrons, against 0.64, and 0.87 for holes, against 0.92. Without silica, both were about twice as far off as predicting no change. Against internal photoemission, the conduction edges of insulators other than silica lay 0.5 eV too low on silicon, on average, and 0.5 eV too high on germanium. Barriers for holes were 0.7 eV too high on average, and Al₂O₃'s and HfO₂'s on silicon 0.9 to 2.3 eV too high. Nine of the alloy channels weren't compared, SiGe among them. The channel's gap, which the barrier for electrons subtracts, is unchecked, as are the density, the permittivity and the bonds.", "properties": {}}, "caveats": ["The potential feels no long-range field, and it sets where the ions near the interface end up, and so the interface's dipole. Melting eight pairs again in r²SCAN moved their mean barriers by up to 0.7 eV, and the standard errors leave that out.", "A stack has a gap if r²SCAN gives it over 0.3 eV at its one k-point. The others are averaged in, and the mean is unsound if they are the majority.", "By our own rule, a cell is partly crystallised if its cations' strongest Bragg peak is over half a perfect crystal's. Glassy ones have 0.15 to 0.4 of it, and some lie between.", "The hybrid's gaps of these glasses can miss those of real films by about 2 eV either way. Silica's is 9.9 eV against a measured 8.9 (Afanas'ev and Stesmans, 2000)."], "percent_of_stacks_with_a_gap": 90.0, "channel_gap_ev": 0.743, "values": {"electron_barrier_ev": 2.58, "hole_barrier_ev": 2.14, "insulator_gap_ev": 5.463, "density_g_cm3": 4.997, "optical_permittivity": 3.81}, "standard_errors_of_sampling": {"electron_barrier_ev": 0.089, "hole_barrier_ev": 0.071, "insulator_gap_ev": 0.091, "density_g_cm3": 0.03, "optical_permittivity": 0.018}, "standard_deviation_between_stacks_ev": 0.2, "with_the_glass_edges_from": {"r2scan": {"electron_barrier_ev": 1.916, "hole_barrier_ev": 1.1}, "hse06": {"electron_barrier_ev": 2.187, "hole_barrier_ev": 1.824}, "dielectric_dependent_pbe0_at_rest": {"electron_barrier_ev": 2.565, "hole_barrier_ev": 2.3}}, "partly_crystallised_but_counted_with_the_rest": {"stacks": "4 of 10", "cells_of_the_glass": "3 of 6"}, "definitions": "The barrier for holes is the channel's valence edge less the insulator's, and that for electrons is the insulator's conduction edge less the channel's. By our own rule, the glass's valence edge passes over one filled level for every 20 anions, which in oxides usually puts it 0.2 to 0.7 eV under the highest, and with nitrogen can put it further. Its conduction edge passes over up to as many empty levels that are spread over fewer than ten atoms.", "run_times": ["r²SCAN and HSE06 on the channel's crystal in our DFT code (8 atoms): 118 s on 16 vCPUs (AMD EPYC).", "melt, quench and vibrations of the glass with PET-MAD, 6 runs (100 atoms): 794 to 1,457 s each on 4 vCPUs (AMD EPYC, Intel Xeon).", "r²SCAN relaxation of the glass in our DFT code, 6 runs (100 atoms): 71 to 793 s each on 16 vCPUs (AMD EPYC, Intel Xeon).", "levels of the glass in our DFT code, once with HSE06 and twice with dielectric-dependent PBE0, 6 runs (100 atoms): 268 to 374 s each on 16 vCPUs (AMD EPYC, Intel Xeon).", "melt and quench of the insulator on the channel with PET-MAD, 10 runs (240 atoms): 604 to 1,366 s each on 16 vCPUs (AMD EPYC, Intel Xeon).", "r²SCAN relaxation of the stack in our DFT code, 10 runs (240 atoms): 256 to 524 s each on 16 vCPUs (AMD EPYC, Intel Xeon)."]}